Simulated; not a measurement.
{"material": "amorphous P₉Te₆₅Se₂₆", "family": "selector and phase-change alloys", "design": {"base": "Te", "second": "Se", "second_percent": 26, "third": "P", "third_percent": 9, "fourth": null, "fourth_percent": 0}, "nominal_atomic_percent": {"P": 9.0, "Se": 26.0, "Te": 65.0}, "method": "One cell of this glass, which learned potentials quenched from the melt and DFT then relaxed. One cell's values scatter about the glass's. The melts were cooled under a load, which was chosen to bring six trial glasses near their measured densities. So fast a quench leaves more disorder than a real glass has, and the composition may really crystallise or unmix. VASP then calculated the cells in r²SCAN+rVV10 at one k-point, without spin. A cell counts as relaxed if no force is over 0.15 eV/Å. A learned potential proposes how the ions follow a strain or a field, and directions in which it slides are pinned. That can leave one cell's modulus a fifth too high. The moduli are Voigt's averages, an upper bound. Neighbours are counted within 0.4 Å of the sum of their covalent radii but not across four-membered rings, and their means are over the atoms. The mean bond length averages each kind of bond's median. The formation energy is from the elements' crystals and molecules, whose runs had their own cutoff and k-meshes, with no correction. The electrons' responses are plain r²SCAN's. The spectrum is of independent electrons on a finer mesh, with the empty bands raised by HSE06's shift. Tauc's line is fitted where α is 100,000 to 400,000 per cm. The index is at 1550 nm, from that spectrum alone. The index leaves out the defects' absorption, below the Tauc gap or under 0.25 eV in r²SCAN. A nearly gapless cell's index can be a fifth from the others'.", "check_against_measurements": {"summary": "Against measurements on chalcogenide films and glasses, this method's mean error, and its root-mean-square error in a change, were: density 3% low and 4% (32 cases, and 1 with no value); Young's modulus 14% low and 20% (32 cases); index 7% high and 11% (18 cases); dielectric constant κ 4% high and 24% (8 cases, and 2 with no value); Tauc gap 22% low and 29% (27 cases). Over amorphous materials of all sorts, they were 1% high and 2% for 50 bond lengths, and 1% high and 13% for 53 coordination numbers. Between like materials the Tauc gap did no better than predicting no change. There were too few cases to judge dielectric constant κ. No formation energy or thermal conductivity was compared.", "properties": {"density": {"bar": "met", "least_change_taken_as_resolved": "10%"}, "Young's modulus": {"bar": "missed, with an error in a change of 20%, against a bar of 13% and 44% for predicting no change", "least_change_taken_as_resolved": "22%"}, "refractive index": {"bar": "missed, with an error in a change of 11%, against a bar of 3.5% and 22% for predicting no change", "least_change_taken_as_resolved": "13%"}, "mean bond length": {"bar": "missed, with an error in a change of 2.7% among films, against a bar of 2% and 22% for predicting no change", "least_change_taken_as_resolved": "4%"}, "mean coordination number": {"bar": "missed, with an error in a change of 13% (15% among films), against a bar of 10% and 69% for predicting no change", "least_change_taken_as_resolved": "17%"}}, "failed": {"Tauc gap, between like materials": "an error in a change of 29%, against a bar of 9% and 24% for predicting no change"}}, "atoms_in_the_cell": {"P": 8, "Se": 26, "Te": 64}, "density_g_per_cm3": 5.227, "youngs_modulus_gpa": 17.101, "mean_coordination": 2.204, "mean_bond_length_angstrom": 2.655, "formation_energy_ev_per_atom": 0.102, "refractive_index": 4.419, "tauc_gap_ev": 0.584, "bulk_modulus_gpa": 15.404, "shear_modulus_gpa": 6.502, "hse06_gap_between_levels_at_gamma_ev": 0.408, "failures": ["It gave no response to a field. Its gap in r²SCAN is under 0.25 eV, which is too narrow for a finite field."], "structure_from_the_learned_potential": {"cubic_cell_side_angstrom": 14.777, "positions_angstrom": {"P": [[8.995, 9.532, 1.697], [4.488, 4.183, 13.047], [6.716, 3.696, 7.232], [4.086, 10.36, 13.219], [3.206, 10.704, 1.827], [7.687, 10.903, 4.32], [14.331, 14.56, 3.848], [9.314, 11.435, 2.861]], "Se": [[3.697, 8.917, 3.174], [2.82, 12.092, 12.761], [11.501, 3.015, 2.09], [14.003, 3.749, 13.794], [5.276, 5.13, 8.231], [4.236, 3.987, 0.42], [7.118, 9.105, 3.025], [1.939, 10.003, 10.4], [5.173, 3.306, 4.062], [7.588, 2.735, 9.095], [9.278, 7.175, 5.525], [9.709, 2.429, 5.792], [9.231, 5.018, 12.155], [5.868, 5.774, 12.356], [6.644, 13.534, 7.597], [8.336, 10.189, 14.419], [10.874, 10.296, 4.114], [2.562, 4.722, 11.956], [5.691, 9.83, 11.925], [12.437, 0.693, 4.577], [12.83, 12.379, 1.459], [2.809, 8.508, 13.671], [1.585, 9.701, 0.568], [1.125, 1.182, 4.808], [5.055, 10.689, 0.468], [5.461, 2.337, 12.189]], "Te": [[10.156, 5.931, 7.602], [10.553, 4.064, 14.447], [2.716, 8.528, 6.833], [7.798, 7.439, 9.476], [14.355, 11.186, 12.8], [14.638, 2.796, 9.418], [14.257, 0.535, 1.425], [8.705, 5.144, 2.311], [3.166, 14.507, 4.123], [10.98, 10.659, 7.871], [1.303, 13.443, 0.553], [9.58, 1.243, 7.995], [7.307, 13.791, 0.142], [8.836, 7.748, 13.443], [0.324, 11.341, 4.156], [4.415, 9.586, 8.825], [5.855, 12.524, 3.561], [5.232, 1.852, 6.243], [0.559, 12.331, 6.716], [7.105, 6.484, 0.515], [1.428, 2.239, 13.461], [11.692, 10.578, 13.068], [13.383, 9.291, 7.82], [6.795, 8.943, 7.392], [11.828, 4.061, 6.299], [12.549, 0.015, 7.659], [3.793, 0.4, 12.696], [1.157, 7.654, 9.739], [9.014, 13.538, 11.015], [12.682, 5.818, 2.785], [7.81, 0.017, 3.579], [14.383, 5.071, 7.77], [11.144, 13.014, 14.381], [5.543, 0.443, 9.139], [14.463, 3.747, 3.453], [0.688, 8.549, 4.256], [10.409, 0.71, 1.804], [4.169, 10.445, 5.233], [14.674, 0.467, 11.859], [9.428, 9.327, 10.687], [8.814, 1.467, 14.398], [2.661, 4.956, 7.36], [2.486, 2.348, 8.467], [1.698, 5.606, 0.642], [7.914, 11.77, 9.147], [12.192, 7.865, 11.347], [11.332, 5.061, 10.689], [13.086, 7.752, 5.523], [1.941, 5.278, 3.388], [14.624, 6.778, 12.103], [6.507, 13.523, 12.346], [12.418, 1.888, 13.087], [11.545, 12.699, 6.011], [11.141, 2.156, 10.486], [3.241, 12.947, 7.042], [14.536, 11.652, 10.076], [12.326, 13.687, 10.233], [3.827, 6.897, 10.964], [6.299, 1.831, 2.241], [7.366, 5.625, 4.656], [12.306, 9.915, 2.005], [3.525, 0.132, 1.376], [2.975, 14.005, 9.695], [13.959, 6.99, 0.61]]}}, "structure_relaxed_by_dft": {"cubic_cell_side_angstrom": 14.926, "positions_angstrom": {"P": [[9.281, 9.802, 1.673], [4.412, 4.264, 13.041], [6.746, 4.231, 7.343], [3.836, 10.471, 13.323], [3.275, 10.429, 1.961], [7.81, 11.396, 4.354], [14.832, 14.617, 4.589], [9.5, 11.67, 2.906]], "Se": [[3.708, 8.273, 2.735], [2.64, 12.268, 12.877], [11.638, 2.303, 1.933], [14.3, 3.576, 14.097], [5.268, 5.297, 8.674], [4.213, 3.748, 0.202], [6.795, 9.734, 3.221], [1.619, 10.285, 10.303], [5.357, 3.702, 3.784], [7.581, 2.851, 8.964], [9.262, 7.697, 5.819], [9.909, 2.768, 5.76], [9.357, 4.906, 12.523], [5.756, 6.005, 12.609], [6.918, 13.886, 7.253], [8.454, 10.219, 14.56], [11.013, 10.358, 4.059], [2.458, 4.898, 12.095], [5.376, 9.851, 11.925], [12.944, 0.866, 4.912], [13.131, 12.572, 1.742], [2.502, 8.662, 13.754], [1.475, 9.953, 0.703], [1.452, 1.142, 5.435], [4.934, 10.751, 0.381], [5.412, 2.626, 11.835]], "Te": [[10.104, 6.258, 7.883], [10.742, 3.731, 14.627], [2.482, 8.169, 6.682], [7.751, 7.791, 9.871], [14.419, 11.449, 13.155], [14.729, 2.767, 9.636], [14.716, 0.162, 2.064], [9.161, 5.588, 2.427], [3.539, 14.68, 4.664], [10.97, 10.895, 7.776], [1.976, 13.759, 1.017], [9.659, 1.461, 7.916], [7.294, 13.774, 14.8], [8.932, 7.683, 13.779], [0.352, 11.272, 4.323], [4.261, 9.25, 8.545], [6.247, 13.108, 3.342], [5.351, 2.515, 6.036], [0.937, 11.397, 7.032], [7.267, 6.213, 0.478], [1.518, 2.088, 13.615], [11.727, 10.606, 13.296], [13.325, 9.359, 7.702], [6.865, 8.688, 7.401], [11.709, 4.584, 6.323], [12.557, 14.926, 7.575], [4.1, 0.417, 12.404], [0.81, 7.804, 10.066], [9.083, 13.911, 10.762], [12.798, 5.432, 2.896], [7.876, 0.451, 4.007], [14.656, 5.106, 8.022], [12.258, 13.653, 14.526], [5.553, 0.408, 8.803], [14.723, 3.611, 3.738], [0.501, 8.53, 4.063], [10.435, 0.171, 1.331], [4.655, 9.18, 4.927], [0.166, 0.47, 11.834], [9.166, 9.935, 10.872], [8.804, 1.267, 14.244], [2.66, 4.859, 7.799], [2.434, 2.309, 8.939], [1.585, 5.519, 0.633], [8.005, 12.107, 8.925], [11.857, 8.367, 11.552], [11.241, 5.145, 10.819], [13.074, 7.769, 5.392], [1.922, 5.305, 3.374], [14.342, 7.239, 12.441], [6.25, 13.464, 12.336], [12.633, 1.947, 13.032], [11.619, 12.81, 5.912], [11.379, 2.376, 10.403], [3.671, 12.136, 7.021], [14.383, 11.705, 10.382], [11.904, 13.916, 10.314], [3.668, 7.254, 11.4], [7.139, 2.34, 2.277], [7.626, 6.049, 4.644], [11.92, 10.028, 1.548], [3.756, 0.694, 2.067], [3.573, 13.38, 9.517], [14.002, 6.863, 0.767]]}}, "run_times": ["melt and quench on a learned NEP in LAMMPS, and an anneal on PET-MAD-S 1.6, 6 runs (98 to 102 atoms): 818 to 1,886 s each on 4 vCPUs (AMD EPYC).", "r²SCAN+rVV10 relaxation in VASP, 6 runs (98 to 102 atoms): 1,033 to 2,564 s each on 16 vCPUs (AMD EPYC, Intel Xeon).", "r²SCAN response to a field in VASP, with no result, 2 runs: 68 to 95 s each on 16 vCPUs (AMD EPYC, Intel Xeon).", "r²SCAN+rVV10 elastic constants in VASP, 4 runs (98 to 102 atoms): 1,258 to 2,364 s each on 16 vCPUs (AMD EPYC, Intel Xeon).", "HSE06 levels in VASP, 3 runs (98 to 102 atoms): 229 to 342 s each on 16 vCPUs (AMD EPYC, Intel Xeon).", "r²SCAN optical spectrum in VASP, 3 runs (98 to 102 atoms): 645 to 779 s each on 16 vCPUs (AMD EPYC).", "r²SCAN response to a field in VASP (102 atoms): 5,766 s on 16 vCPUs (AMD EPYC).", "r²SCAN+rVV10 force constants in VASP (102 atoms): 844 s on 16 vCPUs (Intel Xeon).", "r²SCAN+rVV10 elastic constants in VASP, with no result: 359 s on 16 vCPUs (Intel Xeon)."]}